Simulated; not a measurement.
{"formula": "CaHfO3", "space_group": "P4/mbm", "property": "effective masses", "method": {"name": "r²SCAN without spin–orbit coupling or phonons, as the bare bands' conductivity masses, averaged over each edge's carriers at 300 K", "program": "The DFT code and BoltzTraP2 26.3.1", "known_error": "In our tests against HSE06 with spin–orbit coupling, r²SCAN's mean masses were 8% off for the electrons of 12 semiconductors and 13% off for the holes of nine, which were mostly too light."}, "notes": ["A carrier's mass is the harmonic mean over directions.", "The distance to the next band is the least at one k-point, among the states within 0.1 eV of the edge.", "The remaining notes are on the crystal's structure and ground state.", "The gap in r²SCAN is typically 20 to 30% too narrow, by our tests.", "With spin–orbit coupling a gap in r²SCAN is usually too narrow, so it needn't be nearer the real one than the gap without."], "caution": "The crystal's structure or ground state is in some doubt; see the notes after the results.", "values": {"electron_mass_mₑ": 0.56, "electron_masses_by_direction_mₑ": {"in the ab plane": 0.73, "along c": 0.38}, "electron_density_of_states_mass_mₑ": 1.0, "effective_density_of_conduction_states_at_300_K_per_cm3": 2.7e+19, "conduction_bottom_at": "Γ", "distance_to_the_next_conduction_band_eV": 0.0, "hole_mass_mₑ": 1.1, "hole_masses_by_direction_mₑ": {"in the ab plane": 0.76, "along c": 9.8}, "hole_density_of_states_mass_mₑ": 2.6, "effective_density_of_valence_states_at_300_K_per_cm3": 1.1e+20, "valence_top_at": "Γ", "distance_to_the_next_valence_band_eV": 0.0}, "structure": {"cell": {"a": 5.623, "c": 4.099}, "sites": [["Ca", "2c", 0, 0.5, 0.5], ["Hf", "2a", 0, 0, 0], ["O", "2b", 0, 0, 0.5], ["O", "4g", 0.1765, 0.6765, 0]], "relaxed_in": "r²SCAN", "starting_structure": "a calculated one from the Alexandria database"}, "ground_state": {"method": "r²SCAN", "program": "dft", "energy_above_hull_meV_per_atom": 71, "magnetic_order": "none"}, "notes_on_the_results": {"notes": ["Two bands meet at the conduction bottom, to within 5 meV.", "Two bands meet at the valence top, to within 5 meV.", "The remaining notes are on the crystal's structure and ground state.", "The crystal lies 71 meV per atom above another structure of this formula, one from the Materials Project in space group Pnma."]}, "run_times": {"this_property": ["r²SCAN single point with band energies (10 atoms, 72 k-points, bands at 54 k-points): 5 s on 4 vCPUs (AMD EPYC).", "r²SCAN single point with band energies, 5 runs (10 atoms, 72 k-points): from 6 s (bands at 202 k-points) to 9 s (bands at 320 k-points) on 16 vCPUs (AMD EPYC), summing to 34 s.", "BoltzTraP2, band interpolation and Boltzmann transport (10 atoms, 6 bands, 695 irreducible k-points): 30 s on 4 vCPUs (AMD EPYC).", "Together these used 11 vCPU-minutes."]}}